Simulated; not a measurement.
{"formula": "MnP2O6", "space_group": "C2/c", "property": "lattice thermal conductivity", "of": {"temperature_K": 300}, "method": {"name": "the phonons' Boltzmann equation with three-phonon, four-phonon and isotope scattering but none by spins, and wave-like tunnelling between branches, on forces from r²SCAN+U", "program": "The DFT code, phono3py 4.13 and FourPhonon 1.3, with our own scripts for the force constants", "known_error": "In our test of r²SCAN near 300 K on 44 crystals that are bonded in three dimensions, it lay typically 13% above single crystals' measured values and 50% above polycrystals', and one in ten was off by a factor of 2. None of those was a metal or a magnet, or held hydrogen."}, "notes": ["The crystal is taken as perfectly ordered, and any mixing of its elements on one kind of site, as in a solid solution, would usually lower the conductivity, and greatly if their masses differ widely.", "The conductivity is a mean over directions, for the perfect lattice as it is at 0 K, whether or not that survives to this temperature.", "The force constants were fitted to the forces in 40 randomly displaced supercells, with Born charges found by perturbation theory with PBEsol+U, on the crystal as relaxed in that, with a U of 3.9 eV on Mn.", "The forces are those of the antiferromagnetic state that was calculated, at 0 K. Heat that the spins carry is left out, and so is their scattering of phonons. That scattering would lower the lattice's part, above all where the spins are disordered. In our test at 300 K, MnF₂, MnO and MnTe, and NiO and Fe₂O₃ with a U, came out at 0.7 to 1.4 times their measured conductivities, but Cr₂O₃ at 3.4 times.", "The strongest bonds set the cubic forces' share, which says little of a loosely held atom.", "The carriers' medians are weighted by the heat that each mode carries, and that of the free path needn't be the product of the other two. These medians follow whichever modes still carry the heat, so more scattering can raise them.", "The carriers' speed along a direction is only its part that way, and the figures that name no direction are of the mean.", "Branches are counted from the lowest at each wavevector.", "The phonons' mesh has 450 wavevectors, and a listed mode's share of the heat is that of all its equivalent wavevectors together. The modes nearest Γ also stand for the longer waves that the mesh misses, so their shares, and those of the lowest frequencies, depend on the mesh. The four-phonon rates are sampled at random, so the lifetime and share of a mode that is scattered mostly that way can be far off.", "Tunnelling between branches is in the conductivity, and is left out of the shares of the heat and of the medians.", "An element's sites are numbered in the order in which the structure lists them.", "The heat capacity and the diffusivity too are the vibrations' alone.", "Wavevectors q are in the reciprocal axes of the conventional cell.", "The remaining notes are on the crystal's structure and ground state.", "A crystal with this formula and space group has been made, but this one began from another, predicted structure, and needn't have the same arrangement of atoms.", "In our tests on oxides of divalent Mn or Ni, the gap in r²SCAN with a U was mostly too narrow, by up to 1.8 eV.", "r²SCAN+U can choose the wrong magnetic order, or give one to a crystal that really has none."], "structure": {"cell": {"a": 10.005, "b": 9.15, "c": 4.985, "beta": 106.95}, "sites": [["Mn", "4e", 0, 0.122, 0.25], ["P", "8f", 0.2146, 0.4128, 0.2371], ["O", "8f", 0.1293, 0.0707, 0.6691], ["O", "8f", 0.1508, 0.4964, 0.4551], ["O", "8f", 0.1531, 0.2643, 0.1956]], "relaxed_in": "r²SCAN+U (U = 1.7 eV on Mn)", "starting_structure": "a calculated one from the Alexandria database"}, "values": {"conductivity_W_per_m_K": 4.1, "conductivity_by_axis_W_per_m_K": {"a": 2.7, "b": 2.5, "c": 7.6}, "principal_conductivities_W_per_m_K": [2.3, 2.5, 7.6], "isotopically_pure_conductivity_W_per_m_K": 4.1, "conductivity_in_100_nm_grains_W_per_m_K": 3.5, "conductivity_by_axis_within_one_100_nm_grain_W_per_m_K": {"a": 2.1, "b": 2.0, "c": 6.7}, "frequency_below_which_heat_is_carried_in_100_nm_grains_cm-1": {"50%": 115, "90%": 514}, "percent_of_heat_by_the_lowest_three_branches_in_100_nm_grains": 41, "lattice_thermal_diffusivity_mm2_per_s": 1.9, "isochoric_heat_capacity_MJ_per_m3_K": 2.18, "heat_carriers": {"median_free_path_nm": 7.0, "median_speed_km_per_s": 3.0, "median_lifetime_ps": 2.3, "percent_of_heat_capacity_that_carries_half_the_heat": 3.6}, "heat_carriers_along_the_best_direction": {"median_speed_km_per_s": 2.8, "median_lifetime_ps": 1.4, "percent_of_heat_capacity_that_carries_half_the_heat": 4.0}, "heat_carriers_along_the_worst_direction": {"median_speed_km_per_s": 2.0, "median_lifetime_ps": 7.3, "percent_of_heat_capacity_that_carries_half_the_heat": 0.34}, "frequency_below_which_heat_is_carried_cm-1": {"50%": 95, "90%": 480}, "percent_of_heat_by_frequency_cm-1": {"0 to 100": 52, "100 to 200": 22, "200 to 300": 10, "300 to 400": 3, "400 to 500": 4, "500 to 600": 3, "600 to 700": 0, "700 to 800": 1, "over 800": 4}, "percent_of_heat_by_branch": {"1": 20, "2": 17, "3": 12, "4": 4, "5": 3, "6": 3, "7 to 54": 41}, "modes_that_carry_the_most_heat": [{"branch": 1, "at": "q = (0, 0, 1/9)", "equivalent_wavevectors": 2, "frequency_cm-1": 25, "speed_km_per_s": 3.4, "lifetime_ps": 46, "percent_of_heat": 2.3}, {"branch": 2, "at": "q = (0, 0, 1/9)", "equivalent_wavevectors": 2, "frequency_cm-1": 29, "speed_km_per_s": 3.7, "lifetime_ps": 34, "percent_of_heat": 2.1}, {"branch": 1, "at": "q = (1/5, 1/5, 0)", "equivalent_wavevectors": 4, "frequency_cm-1": 29, "speed_km_per_s": 2.8, "lifetime_ps": 36, "percent_of_heat": 2.1}, {"branch": 1, "at": "q = (1/5, 0, 0)", "equivalent_wavevectors": 2, "frequency_cm-1": 21, "speed_km_per_s": 3.1, "lifetime_ps": 52, "percent_of_heat": 2.0}, {"branch": 3, "at": "q = (1/5, 0, 0)", "equivalent_wavevectors": 2, "frequency_cm-1": 43, "speed_km_per_s": 5.9, "lifetime_ps": 14, "percent_of_heat": 1.8}, {"branch": 3, "at": "q = (0, 1/5, 0)", "equivalent_wavevectors": 2, "frequency_cm-1": 40, "speed_km_per_s": 5.1, "lifetime_ps": 15, "percent_of_heat": 1.7}, {"branch": 2, "at": "q = (1/5, 1/5, 0)", "equivalent_wavevectors": 4, "frequency_cm-1": 34, "speed_km_per_s": 3.3, "lifetime_ps": 21, "percent_of_heat": 1.7}, {"branch": 3, "at": "q = (0, 1/5, 1/9)", "equivalent_wavevectors": 4, "frequency_cm-1": 68, "speed_km_per_s": 5.1, "lifetime_ps": 7.2, "percent_of_heat": 1.4}], "heat_capacity_weighted_anharmonic_linewidth_percent_of_frequency": 2.4, "cubic_forces_at_classical_thermal_displacements_percent_of_harmonic": 13, "four_phonon_percent_of_heat_carrying_phonons_scattering": 18, "tunnelling_percent_of_conductivity": 10}, "ground_state": {"method": "r²SCAN+U", "program": "dft", "energy_above_hull_meV_per_atom": 0, "magnetic_order": "antiferromagnetic"}, "notes_on_the_results": {"notes": ["The direction of the lowest principal value lies 1° from the normal to b and c.", "The conductivity would be 26% higher without four-phonon scattering, and 2% lower in the relaxation-time approximation.", "Our own correction for the longest sound waves, which phono3py's mesh samples poorly, gives 9% of the conductivity.", "The grains' walls are taken to scatter every phonon. The conductivity in grains includes 0.39 W/(m K) of tunnelling, which was calculated again with the walls' scattering added to the modes' widths. The values by axis within one grain include tunnelling.", "Tunnelling isn't calculated again for the mean values without four-phonon scattering and with one isotope of each element, but is held at 0.39 W/(m K).", "By the fitted force constants, the lowest optical mode at Γ is 83 cm⁻¹, with 64% of its kinetic energy on O (38% on O3 and 23% on O2) and 33% on P; and the lowest mode of the waves that double the cell, at the zone-boundary point q = (1, 0, 0), is 53 cm⁻¹, moving the atoms mostly along b, with 66% of its kinetic energy on O (36% on O3 and 25% on O2) and 33% on P. A mode can be low because its atoms are heavy, so these shares needn't show which atom is held most loosely.", "A separate calculation of its harmonic spectrum, by frozen waves, found no imaginary mode at its own wavevectors."]}, "run_times": {"this_property": ["Drawing of randomly displaced supercells: 3 s on 4 vCPUs (Intel Xeon).", "r²SCAN+U single point, 44 runs (spin-polarised): from 10 s (108 atoms, 2 k-points) to 3.8 min (180 atoms, 2×2×2 k-mesh) on 16 vCPUs, summing to 41 min.", "PBEsol+U single point (36 atoms, 24 k-points, spin-polarised): 30 s on 4 vCPUs (Intel Xeon).", "PBEsol+U single point (36 atoms, 96 k-points, spin-polarised): 43 s on 16 vCPUs (Intel Xeon).", "PBEsol+U relaxation (36 atoms, 24 k-points, spin-polarised, 7 steps): 21 s on 16 vCPUs (Intel Xeon).", "PBEsol+U single point with band energies, 2 runs (36 atoms, 96 k-points, spin-polarised): 35 s (bands at 20 k-points) and 38 s (bands at 80 k-points) on 16 vCPUs (Intel Xeon).", "PBEsol+U DFPT permittivity and Born charges with their ground state (36 atoms, 24 k-points, further k-points of its own for the field's response, spin-polarised): 83 s on 16 vCPUs (Intel Xeon).", "phono3py and FourPhonon, phonon Boltzmann transport with three-phonon scattering and randomly sampled four-phonon processes, after a fit of force constants to given forces (18 atoms, 450 three-phonon q-points): 7.1 min on 16 vCPUs (Intel Xeon).", "Together these used 14 vCPU-hours."]}}